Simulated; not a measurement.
{"formula": "Sr2TbRuO6", "space_group": "P2_1/c", "property": "band gap and magnetic moments under pressure", "method": {"name": "r²SCAN, from cells of slightly less and more volume with the shape and atoms relaxed, at 0 K", "program": "our DFT code", "known_error": "In our tests of r²SCAN on nine mostly stiff crystals without moments, the gap's dE/d ln V was on average 1.0 eV from the measured one and its dE/dP 7 meV per GPa, though a soft crystal's error per GPa can be many times that, and those tests say nothing of a magnet's slopes; none of those tests used our PAW files with 4f in the core."}, "notes": ["With 4f held in the core, the band edges are those of the other electrons, and the real crystal may have a 4f level between them.", "The remaining notes are on the crystal's structure and ground state.", "Tb is calculated as trivalent, with its 4f electrons held in the core, so their moment and levels are left out. Its PAW file is pslibrary's, regenerated with an added f projector that was set by agreement with VASP.", "Tb's filled 4f level can really lie above the anions' bands, and narrow the gap greatly.", "r²SCAN can choose the wrong magnetic order, or give one to a crystal that really has none."], "caution": "Some of these results are doubtful; see the notes after them.", "values": {"gap_slope_with_pressure_meV_per_GPa": -4.6, "gap_slope_with_log_volume_eV": 0.69, "least_direct_gap_slope_with_log_volume_eV": 0.61, "log_moment_slope_with_log_volume": 0.11, "hydrostatic_bulk_modulus_GPa": 151}, "structure": {"cell": {"a": 5.777, "b": 5.828, "c": 9.99, "beta": 124.94}, "sites": [["Sr", "4e", 0.259, 0.0357, 0.7507], ["Tb", "2a", 0, 0, 0], ["Ru", "2d", 0.5, 0, 0.5], ["O", "4e", 0.1931, 0.019, 0.2677], ["O", "4e", 0.2703, 0.698, 0.0386], ["O", "4e", 0.3459, 0.23, 0.0408]], "relaxed_in": "r²SCAN", "starting_structure": "a measured one from the Crystallography Open Database"}, "ground_state": {"method": "r²SCAN", "program": "our DFT code", "energy_above_hull_meV_per_atom": 0, "band_gap_eV": 1.12, "magnetic_order_without_4f_moments": "antiferromagnetic"}, "notes_on_the_results": {"notes": ["With 2% less and more volume (steps of 0.02 in ln V), and the shape and atoms relaxed, in the same magnetic order, the pressure changes by +3.15 and −2.88 GPa, which is a bulk modulus of 151 GPa. Each 1% of volume changes a by 0.31%, b by 0.35% and c by 0.33%, and the angles too.", "The r²SCAN gap changes by −14 meV when squeezed and by +13 meV when stretched, so dE/d ln V is 0.69 eV and dE/dP is −4.6 meV per GPa.", "The least direct gap changes by −13 meV when squeezed and by +11 meV when stretched, so its dE/d ln V is 0.61 eV and its dE/dP is −4.0 meV per GPa.", "The integral of the spin density's size, which is 0.30 μB per atom, changes by −0.21% when squeezed and by +0.21% when stretched, so d ln m/d ln V is 0.11.", "A slope of under 1 eV in the volume is within the method's error, so even its sign is unsure.", "The remaining notes are on the crystal's structure and ground state.", "Without a U, the gap in r²SCAN of a compound with moments on an open d shell can be several times too narrow.", "The ground state leaves out spin–orbit coupling, which is strong on Ru, and can change or remove the moments, and with them the order and any gap."]}, "run_times": {"this_property": ["Our DFT code, r²SCAN relaxation in a fixed cell, 7 runs (20 atoms, 150 k-points, spin-polarised): from 29 s (2 steps) to 73 s (4 steps) on 16 vCPUs (AMD EPYC), summing to 6.7 min.", "Our DFT code, r²SCAN single point with band energies, 3 runs (20 atoms, 150 k-points, bands at 83 k-points, spin-polarised): 36 to 47 s each on 16 vCPUs (AMD EPYC), summing to 2.0 min.", "Together these used 2.3 vCPU-hours."]}}